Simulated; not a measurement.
{"formula": "SnSiSe3", "space_group": "P2_1/c", "property": "point defect", "of": {"defect": "interstitial Se"}, "method": {"name": "r²SCAN+rVV10 supercell at one k-point, searched from several starting structures in PBEsol, corrected for its size, and set against HSE06's band edges", "program": "VASP 6.6.1, with our DFT code for the band edges and the permittivity, and pydefect 0.10.1 for the correction"}, "notes": ["Charges from +2 to −2 were calculated, in a supercell of 60 atoms whose images lie 10.9 Å apart. There, at one mean-value k-point, away from Γ, VASP relaxed 16 defect structures with PBEsol, and then, with r²SCAN+rVV10, the best at each charge that the defect held. A relaxation stops, often at its first step in the second functional, once it is predicted to gain under 4 meV more in the first or 8 meV in the second, and that gain is counted. One that runs out of steps may have up to 50 meV left. The size correction (after Kumagai and Oba) uses a static permittivity of 9 to 29 by axis.", "The remaining notes are on the crystal's structure and ground state.", "The gap in r²SCAN+rVV10 is typically 20 to 30% too narrow, by our tests."], "caution": "Some of these results are doubtful; see the notes after them.", "structure": {"cell": {"a": 7.502, "b": 10.893, "c": 7.007, "beta": 105.83}, "sites": [["Sn", "4e", 0.1307, 0.0617, 0.2821], ["Si", "4e", 0.3125, 0.7151, 0.4887], ["Se", "4e", 0.0481, 0.6756, 0.9072], ["Se", "4e", 0.23, 0.5156, 0.4224], ["Se", "4e", 0.5102, 0.7237, 0.8065]], "relaxed_in": "r²SCAN+rVV10", "starting_structure": "a calculated one from the Alexandria database"}, "values": {"host_band_gap_eV": 2.21, "stable_charges": [2, 1, 0, -2], "transition_levels": [{"charges": "+2/+1", "above_valence_band_eV": 0.4, "below_conduction_band_eV": 1.81}, {"charges": "+1/0", "above_valence_band_eV": 0.52, "below_conduction_band_eV": 1.69}, {"charges": "0/-2", "above_valence_band_eV": 0.92, "below_conduction_band_eV": 1.29}], "formation_energy_with_fermi_level_at_valence_band_top_eV": {"+2": 0.36, "+1": 0.76, "0": 1.28, "-2": 3.12}, "formation_energy_with_fermi_level_in_mid_gap_eV": 0.91, "growth_for_these_energies": {"favours_the_defect": "most", "chemical_potentials_from_elements_at_0_K_eV": {"Se": -0.37}, "in_equilibrium_with": ["the phases into which the crystal would decompose, in its place", "solid SnSe from the Materials Project", "solid SnSe₂ from the Materials Project"]}, "opposite_growth": {"chemical_potentials_from_elements_at_0_K_eV": {"Se": -0.76}, "in_equilibrium_with": ["the phases into which the crystal would decompose, in its place", "elemental Si", "solid SiSe₂ (structure by analogy)"], "adds_to_formation_energy_eV": 0.38}, "unpaired_electrons": {"+2": 0, "+1": 1, "0": 0, "-2": 0}}, "ground_state": {"method": "r²SCAN+rVV10", "program": "our DFT code", "energy_above_hull_meV_per_atom": 10, "magnetic_order": "none"}, "notes_on_the_results": {"notes": ["Aligned by the mean electrostatic potential, HSE06's valence-band top lies 0.17 eV below r²SCAN+rVV10's, and its conduction-band bottom 0.19 eV above r²SCAN+rVV10's, whose gap is 1.84 eV with the supercell's settings. These values leave out spin–orbit coupling, which narrows the ground state's gap by 0.04 eV. Unless it is said below, a deep level stays put while those edges move, so its depth changes by that edge's shift.", "The level (0/−2) takes more than one electron at once (negative U), and there the charge −1 lies 0.11 eV higher with its hole self-trapped (and its self-interaction taken out).", "At a charge of −2, it has 1 Si at 2.36 Å and 2 Sn at 2.74 to 2.79 Å, and one Se atom has moved 0.7 Å away from it. At a charge of 0, it has 1 Se at 2.44 Å and 1 Sn at 2.91 Å. At a charge of +1, with one unpaired electron and 69% of the atoms' spin on three Se and two Sn, it has 2 Se at 2.65 to 2.74 Å and 2 Sn at 2.95 Å. At a charge of +2, it has 2 Se at 2.64 to 2.74 Å and 2 Sn at 2.90 to 2.97 Å.", "These energies put the crystal 10 meV per atom above its competing phases of other formulas, which is within the functional's error, so it is taken as level with them, which narrows the chemical potentials' range or fixes them. From its element at 0 K, whatever else that would form, it costs 0.37 eV less.", "The following capture's numbers are only for information, and aren't settled, since one of its two states is never stable. At a charge of −1 the defect can capture an electron from the conduction-band bottom, which frees 1.40 eV. The atoms then move, by 5.4 amu^½ Å in mass-weighted distance, and give 0.69 eV to phonons, so the emission peaks at 0.71 eV. Of that relaxation, 0.17 eV is the correction for the cell's size, mostly for the ions' polarisation beyond it. The motion and its forces are only those within the cell. By the forces that set off that motion, the phonons' mean energy is 23 meV, and so the Huang–Rhys factor is 30. That makes the band 0.30 eV wide at half its height in the cold, and 0.46 eV at 300 K. The two states' parabolas cross 0.18 eV up, which is the classical barrier to capture without light. Any error in HSE06's gap passes into these energies. This capture is at the level (−1/−2), 0.81 eV above the valence-band top and 1.40 eV below the conduction-band bottom. That isn't among the levels above, since the state at a charge of −1 misses being stable by 0.11 eV where it comes nearest. In that state the hole traps itself. It is shared by two Se, which close from 3.48 to 3.04 Å and hold 49% and 22% of its orbital.", "With the Fermi level at the valence-band top, the formation energy is 2.31 eV at a charge of −1. By these runs that charge is never stable.", "With the Fermi level less than 0.65 eV below the conduction-band bottom its energy is below zero, so it would form until it had pushed the Fermi level back.", "The charge +1 is stable by only 0.06 eV, which is within this method's error, so it may not be stable at all. Each charge's spin was chosen at a k-point that splits degenerate levels, and in PBEsol unless another came close there, so a higher one may be the true one. Only its likeliest places were calculated, so a lower one may have been missed. Only the nearest neighbours are listed, so longer bonds may be left out."], "on_the_method": {"known_error": "This sort of defect wasn't checked systematically, but donors' levels deeper than 0.1 eV were 0.4 eV from measured ones on average, and anion vacancies' 0.6 eV; formation energies were 0.5 eV off for Schottky and Frenkel pairs, nearly all in halides, and a like calculation of neutral oxygen vacancies was 0.8 eV off."}}, "run_times": {"this_property": ["Our DFT code, r²SCAN single point (20 atoms, 20 k-points): 14 s on 4 vCPUs (AMD EPYC).", "Our DFT code, r²SCAN single point (20 atoms, 90 k-points): 15 s on 16 vCPUs (AMD EPYC).", "Our DFT code, r²SCAN single point with band energies, 6 runs (20 atoms): from 10 s (20 k-points, bands at 15 k-points) to 21 s (20 k-points, bands at 62 k-points) on 16 vCPUs, summing to 86 s.", "Our DFT code, r²SCAN single point with band energies (20 atoms, 20 k-points, bands at 4 k-points): 18 s on 4 vCPUs (AMD EPYC).", "Our DFT code, HSE06 single point with band energies (20 atoms, 20 k-points, bands at 4 k-points): 3.2 min on 32 vCPUs (Intel Xeon).", "Our DFT code, r²SCAN DFPT Γ-point phonons, permittivity and Born charges with their ground state (20 atoms, 36 k-points, further k-points of its own for the field's response): 4.3 min on 16 vCPUs (Intel Xeon).", "pydefect, finite-size charge corrections, 18 runs: 2 to 4 s each on 4 vCPUs (AMD EPYC), summing to 45 s.", "Its runs, timed or not, include those on the perfect crystal, and any on an element, but not those behind its hull of competing phases."]}}